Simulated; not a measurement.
{"series": "XPS lines: F on the dangling bonds in a stack of SiO₂ on the polar faces of GaN", "what_changes": "the site. The atom with the hole differs too, as each member says", "about": "These values are gathered from the members' own records, and the series may have further members that aren't given here. A pair of members is compared in the methods that have both. The methods disagree on it if two put it in opposite orders, each by more than any stated margin, and it's otherwise too close to tell if one is within that margin. Signs are counted likewise. A percentage is null where the mean size is within the margin. Agreement between methods doesn't show that they're right.", "quantities": [{"quantity": "the added atom's F 1s binding energy from the valence edge of GaN, in eV, with the defect in charge 0", "methods_and_checks": ["XPS binding energies by ΔSCF in VASP 6.6.1, with plane waves to 420 eV and PAW potentials, in the screened hybrid HSE06, the meta-GGA r²SCAN and the GGA PBEsol, each self-consistent. A binding energy is the total energy with one core electron taken from one atom, less the ground state's, with the atoms held. The valence electrons relax about the hole. The hole is spherical and has no spin, and the other core electrons are frozen, so there are no multiplets, spin–orbit splittings, satellites or widths. The structures were relaxed beforehand in our DFT code's HSE06. The runs have the one k-point (¼, ¼, ¼). The electron leaves the cell, and the hole's periodic images are removed by this study's own solution of Komsa and Pasquarello's model, with the layers' calculated optical permittivities. That leaves a lone hole at its nearest interface, with the thick layer on each side going on for ever, and with any layer of under 8.5 Å between them as it is. No layer has free carriers. The defect has the lowest form that a search found near its site, from starts that were built by rule or proposed by learned potentials. It's named as it was built, and its bonds show what it became. Only a few of the added and near atoms have a hole. Most near ones were picked for a bond to an added atom or for the largest change of their potential in our DFT code, so they aren't typical. Each charge has the spin that a search for lower electronic states found in our DFT code, and keeps it with the hole. Of the charges that stayed at the defect, those given are up to three that HSE06 has lowest as the Fermi level crosses the gap of GaN, with the one at its top, and the neutral one of a bare O vacancy. None under −4 was tried, and those over +4 only for some impurities and added protons. The defect's own images are removed by that model too, with static permittivities, and its cell is lined up with the clean stack at the far atoms. Each binding energy is calculated as a difference from the same line in a gas, and put on an absolute scale by the measured F 1s at 694.23 eV in HF (as given in Huang, J. Chem. Theory Comput., 20, 7990, 2024). A shift uses no measured value. The valence edge of GaN is its bulk's, at the layer's middle in the clean stack, in each functional's own bands, and a crystal's includes spin–orbit coupling. Its distance from this cell's last filled level is our DFT code's, with r²SCAN's for PBEsol. A measurement from the Fermi level is higher by that level's height over the edge. Against measurements, this study's HSE06 values (r²SCAN's at metals) were off on average by 0.32 eV (28.4%) in 55 shifts of atoms at interfaces or defects (with the right sign in 50 of the 51 of 0.3 eV or more), 0.33 eV (12.1%) in 16 shifts between layers (with the right sign in 16 of the 16 of 0.3 eV or more) and 0.42 eV (42% of a typical shift of 1 eV) in 38 lines counted from another element's or from a metal's Fermi level. Our marks are 25% with nine right signs in ten for each of the first two groups, and 0.5 eV for the third. By those, the first misses. Without GeO₂'s values, whose miss led us to change Ge's PAW file, the first group was 0.29 eV (26.6%) off, and the first misses. 49 more measured values have no calculated one. A measured peak's assignment to a bonding is itself often inferred, and some were measured on another shell, as Ga's and Ge's 3d. As a test of the frozen core, HSE06's shifts between gas molecules were set against all-electron ΔSCF in PySCF: F 1s was, on average over 9 shifts, 0.05 eV (3%) off, mostly too large. Each value is one atom's, in one small model, and atoms of one bonding differ by a few tenths of an eV in a glass. The core is frozen but for the hole."], "members": [{"member": "a dangling bond on Ga, backed by three N, with F (built at H155), at interface 1: F267, added, with bonds to one Ga", "HSE06": 681.19, "r²SCAN": 681.85, "PBEsol": 682.12}, {"member": "a dangling bond on Ga, backed by three N, with F (built at H156), at interface 1: F267, added, with bonds to one Ga", "HSE06": 681.64, "r²SCAN": 682.31, "PBEsol": 682.54}], "agreement": {"margin": 0.1, "all methods": {"on_each_member's_sign": {"agree": 2, "disagree": 0}, "on_each_pair's_order": {"agree": 1, "disagree": 0}}, "r²SCAN against HSE06": {"on_each_member's_sign": {"agree": 2, "disagree": 0}, "on_each_pair's_order": {"agree": 1, "disagree": 0}, "mean_difference": 0.665, "mean_absolute_difference_as_percent_of_the_mean_size": 0.1, "mean_absolute_difference_in_changes_between_members_as_percent_of_their_mean_size": 2.2}, "PBEsol against HSE06": {"on_each_member's_sign": {"agree": 2, "disagree": 0}, "on_each_pair's_order": {"agree": 1, "disagree": 0}, "mean_difference": 0.915, "mean_absolute_difference_as_percent_of_the_mean_size": 0.1, "mean_absolute_difference_in_changes_between_members_as_percent_of_their_mean_size": 6.7}}}, {"quantity": "the change that the defect makes in an atom's Ga 2p binding energy, in eV, with the defect in charge 0", "methods_and_checks": ["XPS binding energies by ΔSCF in VASP 6.6.1, with plane waves to 420 eV and PAW potentials, in the screened hybrid HSE06, the meta-GGA r²SCAN and the GGA PBEsol, each self-consistent. A binding energy is the total energy with one core electron taken from one atom, less the ground state's, with the atoms held. The valence electrons relax about the hole. The hole is spherical and has no spin, and the other core electrons are frozen, so there are no multiplets, spin–orbit splittings, satellites or widths. The structures were relaxed beforehand in our DFT code's HSE06. The runs have the one k-point (¼, ¼, ¼). The electron leaves the cell, and the hole's periodic images are removed by this study's own solution of Komsa and Pasquarello's model, with the layers' calculated optical permittivities. That leaves a lone hole at its nearest interface, with the thick layer on each side going on for ever, and with any layer of under 8.5 Å between them as it is. No layer has free carriers. The defect has the lowest form that a search found near its site, from starts that were built by rule or proposed by learned potentials. It's named as it was built, and its bonds show what it became. Only a few of the added and near atoms have a hole. Most near ones were picked for a bond to an added atom or for the largest change of their potential in our DFT code, so they aren't typical. Each charge has the spin that a search for lower electronic states found in our DFT code, and keeps it with the hole. Of the charges that stayed at the defect, those given are up to three that HSE06 has lowest as the Fermi level crosses the gap of GaN, with the one at its top, and the neutral one of a bare O vacancy. None under −4 was tried, and those over +4 only for some impurities and added protons. The defect's own images are removed by that model too, with static permittivities, and its cell is lined up with the clean stack at the far atoms. Each binding energy is calculated as a difference from the same line in a gas. A shift uses no measured value. The valence edge of GaN is its bulk's, at the layer's middle in the clean stack, in each functional's own bands, and a crystal's includes spin–orbit coupling. Its distance from this cell's last filled level is our DFT code's, with r²SCAN's for PBEsol. A measurement from the Fermi level is higher by that level's height over the edge. Against measurements, this study's HSE06 values (r²SCAN's at metals) were off on average by 0.32 eV (28.4%) in 55 shifts of atoms at interfaces or defects (with the right sign in 50 of the 51 of 0.3 eV or more), 0.33 eV (12.1%) in 16 shifts between layers (with the right sign in 16 of the 16 of 0.3 eV or more) and 0.42 eV (42% of a typical shift of 1 eV) in 38 lines counted from another element's or from a metal's Fermi level. Our marks are 25% with nine right signs in ten for each of the first two groups, and 0.5 eV for the third. By those, the first misses. Without GeO₂'s values, whose miss led us to change Ge's PAW file, the first group was 0.29 eV (26.6%) off, and the first misses. 49 more measured values have no calculated one. A measured peak's assignment to a bonding is itself often inferred, and some were measured on another shell, as Ga's and Ge's 3d. Of the shifts in the first two groups, Ga's 6 were 0.39 eV (55%) off, too small. As a test of the frozen core, HSE06's shifts between gas molecules were set against all-electron ΔSCF in PySCF: Ga 2p was, on average over 2 shifts, 0.08 eV (5%) too large. Each value is one atom's, in one small model, and atoms of one bonding differ by a few tenths of an eV in a glass. The core is frozen but for the hole."], "members": [{"member": "a dangling bond on Ga, backed by three N, with F (built at H155), at interface 1: Ga141, bonded to the added F, with bonds to three N and one F", "HSE06": 0.34, "r²SCAN": 0.28, "PBEsol": 0.27}, {"member": "a dangling bond on Ga, backed by three N, with F (built at H156), at interface 1: Ga138, bonded to the added F, with bonds to three N and one F", "HSE06": 0.46, "r²SCAN": 0.41, "PBEsol": 0.39}], "agreement": {"margin": 0.1, "all methods": {"on_each_member's_sign": {"agree": 2, "disagree": 0}, "on_each_pair's_order": {"agree": 1, "disagree": 0}}, "r²SCAN against HSE06": {"on_each_member's_sign": {"agree": 2, "disagree": 0}, "on_each_pair's_order": {"agree": 1, "disagree": 0}, "mean_difference": -0.055, "mean_absolute_difference_as_percent_of_the_mean_size": 13.8, "mean_absolute_difference_in_changes_between_members_as_percent_of_their_mean_size": 8.3}, "PBEsol against HSE06": {"on_each_member's_sign": {"agree": 2, "disagree": 0}, "on_each_pair's_order": {"agree": 1, "disagree": 0}, "mean_difference": -0.07, "mean_absolute_difference_as_percent_of_the_mean_size": 17.5, "mean_absolute_difference_in_changes_between_members_as_percent_of_their_mean_size": 0.0}}}, {"quantity": "the change that the defect makes in an atom's O 1s binding energy, in eV, with the defect in charge 0", "methods_and_checks": ["XPS binding energies by ΔSCF in VASP 6.6.1, with plane waves to 420 eV and PAW potentials, in the screened hybrid HSE06, the meta-GGA r²SCAN and the GGA PBEsol, each self-consistent. A binding energy is the total energy with one core electron taken from one atom, less the ground state's, with the atoms held. The valence electrons relax about the hole. The hole is spherical and has no spin, and the other core electrons are frozen, so there are no multiplets, spin–orbit splittings, satellites or widths. The structures were relaxed beforehand in our DFT code's HSE06. The runs have the one k-point (¼, ¼, ¼). The electron leaves the cell, and the hole's periodic images are removed by this study's own solution of Komsa and Pasquarello's model, with the layers' calculated optical permittivities. That leaves a lone hole at its nearest interface, with the thick layer on each side going on for ever, and with any layer of under 8.5 Å between them as it is. No layer has free carriers. The defect has the lowest form that a search found near its site, from starts that were built by rule or proposed by learned potentials. It's named as it was built, and its bonds show what it became. Only a few of the added and near atoms have a hole. Most near ones were picked for a bond to an added atom or for the largest change of their potential in our DFT code, so they aren't typical. Each charge has the spin that a search for lower electronic states found in our DFT code, and keeps it with the hole. Of the charges that stayed at the defect, those given are up to three that HSE06 has lowest as the Fermi level crosses the gap of GaN, with the one at its top, and the neutral one of a bare O vacancy. None under −4 was tried, and those over +4 only for some impurities and added protons. The defect's own images are removed by that model too, with static permittivities, and its cell is lined up with the clean stack at the far atoms. Each binding energy is calculated as a difference from the same line in a gas, and put on an absolute scale by the measured O 1s at 539.9 eV in H₂O (as given in Huang, J. Chem. Theory Comput., 20, 7990, 2024). A shift uses no measured value. The valence edge of GaN is its bulk's, at the layer's middle in the clean stack, in each functional's own bands, and a crystal's includes spin–orbit coupling. Its distance from this cell's last filled level is our DFT code's, with r²SCAN's for PBEsol. A measurement from the Fermi level is higher by that level's height over the edge. Against measurements, this study's HSE06 values (r²SCAN's at metals) were off on average by 0.32 eV (28.4%) in 55 shifts of atoms at interfaces or defects (with the right sign in 50 of the 51 of 0.3 eV or more), 0.33 eV (12.1%) in 16 shifts between layers (with the right sign in 16 of the 16 of 0.3 eV or more) and 0.42 eV (42% of a typical shift of 1 eV) in 38 lines counted from another element's or from a metal's Fermi level. Our marks are 25% with nine right signs in ten for each of the first two groups, and 0.5 eV for the third. By those, the first misses. Without GeO₂'s values, whose miss led us to change Ge's PAW file, the first group was 0.29 eV (26.6%) off, and the first misses. 49 more measured values have no calculated one. A measured peak's assignment to a bonding is itself often inferred, and some were measured on another shell, as Ga's and Ge's 3d. Of the shifts in the first two groups, O's 12 were 0.50 eV (32.1%) off. As a test of the frozen core, HSE06's shifts between gas molecules were set against all-electron ΔSCF in PySCF: O 1s was, on average over 15 shifts, 0.02 eV (1%) off. Each value is one atom's, in one small model, and atoms of one bonding differ by a few tenths of an eV in a glass. The core is frozen but for the hole."], "members": [{"member": "a dangling bond on Ga, backed by three N, with F (built at H155), at interface 1: O219, 3.1 Å from the defect's centre, with bonds to two Si", "HSE06": -0.15, "r²SCAN": -0.15, "PBEsol": -0.15}, {"member": "a dangling bond on Ga, backed by three N, with F (built at H156), at interface 1: O266, 3.3 Å from the defect's centre, with bonds to two Si", "HSE06": -0.22, "r²SCAN": -0.21, "PBEsol": -0.21}], "agreement": {"margin": 0.1, "all methods": {"on_each_member's_sign": {"agree": 2, "disagree": 0}, "on_each_pair's_order": {"agree": 0, "disagree": 0, "too_close_to_tell": 1}}, "r²SCAN against HSE06": {"on_each_member's_sign": {"agree": 2, "disagree": 0}, "on_each_pair's_order": {"agree": 0, "disagree": 0, "too_close_to_tell": 1}, "mean_difference": 0.005, "mean_absolute_difference_as_percent_of_the_mean_size": 2.7, "mean_absolute_difference_in_changes_between_members_as_percent_of_their_mean_size": null}, "PBEsol against HSE06": {"on_each_member's_sign": {"agree": 2, "disagree": 0}, "on_each_pair's_order": {"agree": 0, "disagree": 0, "too_close_to_tell": 1}, "mean_difference": 0.005, "mean_absolute_difference_as_percent_of_the_mean_size": 2.7, "mean_absolute_difference_in_changes_between_members_as_percent_of_their_mean_size": null}}}]}